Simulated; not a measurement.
{"formula": "C9H13Cl3N2O", "space_group": "P-1", "property": "electric field gradients and quadrupole couplings", "method": {"name": "r²SCAN+rVV10", "program": "dft", "known_error": "In our tests on 74 crystals, 83 quadrupole couplings of various elements lay typically 10% from the measured ones, and within 25% four times in five, though small ones can be far off."}, "notes": ["The gradients are for atoms at rest. Vzz is the tensor's principal value of largest size. A coupling is the size of eQVzz/h, for the isotope's tabulated quadrupole moment Q (Stone, IAEA, INDC(NDS)-0833, 2021). A site's number counts its element's sites in the structure's order.", "Our tests had no ²H, and no ¹⁴N in a molecule. Where water or a CH₃, NH₃ or NH₄ group turns, a measured coupling is an average, and can be far smaller.", "The remaining notes are on the crystal's structure and ground state.", "In a crystal of molecules, the gap in r²SCAN+rVV10 was typically 35 to 45% narrower than by G₀W₀ in our tests."], "caution": "Some of these results are doubtful; see the notes after them.", "structure": {"cell": {"a": 7.462, "b": 8.761, "c": 10.872, "alpha": 106.9, "beta": 105.29, "gamma": 104.75}, "sites": [["C", "2i", 0.0016, 0.2425, 0.0277], ["C", "2i", 0.029, 0.8663, 0.7683], ["C", "2i", 0.1426, 0.2716, 0.2547], ["C", "2i", 0.1691, 0.8928, 1.0009], ["C", "2i", 0.182, 0.9485, 0.8945], ["C", "2i", 0.23, 0.5412, 0.69], ["C", "2i", 0.3327, 0.4222, 0.7239], ["C", "2i", 0.3428, 0.7776, 0.4342], ["C", "2i", 0.4588, 0.7412, 0.3411], ["H", "2i", 0.1238, 0.4822, 0.5837], ["H", "2i", 0.1495, 0.5705, 0.7588], ["H", "2i", 0.2261, 0.302, 0.7111], ["H", "2i", 0.2266, 0.6605, 0.4173], ["H", "2i", 0.3111, 0.0544, 0.9119], ["H", "2i", 0.2721, 0.8662, 0.4119], ["H", "2i", 0.3376, 0.6612, 0.7035], ["H", "2i", 0.3503, 0.3329, 0.5288], ["H", "2i", 0.361, 0.6826, 0.2327], ["H", "2i", 0.4406, 0.4805, 0.8297], ["H", "2i", 0.425, 0.1425, 0.6434], ["H", "2i", 0.4401, 0.8343, 0.5429], ["H", "2i", 0.4475, 0.5077, 0.3568], ["O", "2i", 0.2879, 0.3493, 0.3695], ["N", "2i", 0.1489, 0.3206, 0.1478], ["N", "2i", 0.4434, 0.3796, 0.632], ["Cl", "2i", 0.0313, 0.315, 0.8983], ["Cl", "2i", 0.04, 0.9261, 0.6308], ["Cl", "2i", 0.3591, 0.9945, 0.1611]], "relaxed_in": "r²SCAN+rVV10", "starting_structure": "a measured one from the Crystallography Open Database"}, "values": {"sites": {"C1": {"Vzz_1e21_V_per_m2": -2.39, "asymmetry": 0.8}, "C2": {"Vzz_1e21_V_per_m2": 3.7, "asymmetry": 0.48}, "C3": {"Vzz_1e21_V_per_m2": 2.22, "asymmetry": 0.46}, "C4": {"Vzz_1e21_V_per_m2": 3.44, "asymmetry": 0.2}, "C5": {"Vzz_1e21_V_per_m2": 2.69, "asymmetry": 0.19}, "C6": {"Vzz_1e21_V_per_m2": 0.82, "asymmetry": 0.13}, "C7": {"Vzz_1e21_V_per_m2": 3.37, "asymmetry": 0.17}, "C8": {"Vzz_1e21_V_per_m2": 0.78, "asymmetry": 0.17}, "C9": {"Vzz_1e21_V_per_m2": 3.45, "asymmetry": 0.21}, "H1": {"Vzz_1e21_V_per_m2": 2.79, "asymmetry": 0.03, "isotope": "2H", "quadrupole_coupling_size_MHz": 0.193, "highest_NQR_line_MHz": 0.146}, "H2": {"Vzz_1e21_V_per_m2": 2.81, "asymmetry": 0.03, "isotope": "2H", "quadrupole_coupling_size_MHz": 0.194, "highest_NQR_line_MHz": 0.147}, "H3": {"Vzz_1e21_V_per_m2": 2.67, "asymmetry": 0.07, "isotope": "2H", "quadrupole_coupling_size_MHz": 0.185, "highest_NQR_line_MHz": 0.142}, "H4": {"Vzz_1e21_V_per_m2": 2.79, "asymmetry": 0.03, "isotope": "2H", "quadrupole_coupling_size_MHz": 0.193, "highest_NQR_line_MHz": 0.146}, "H5": {"Vzz_1e21_V_per_m2": 2.87, "asymmetry": 0.06, "isotope": "2H", "quadrupole_coupling_size_MHz": 0.198, "highest_NQR_line_MHz": 0.152}, "H6": {"Vzz_1e21_V_per_m2": 2.8, "asymmetry": 0.02, "isotope": "2H", "quadrupole_coupling_size_MHz": 0.193, "highest_NQR_line_MHz": 0.146}, "H7": {"Vzz_1e21_V_per_m2": 2.79, "asymmetry": 0.03, "isotope": "2H", "quadrupole_coupling_size_MHz": 0.193, "highest_NQR_line_MHz": 0.146}, "H8": {"Vzz_1e21_V_per_m2": 2.37, "asymmetry": 0.08, "isotope": "2H", "quadrupole_coupling_size_MHz": 0.164, "highest_NQR_line_MHz": 0.126}, "H9": {"Vzz_1e21_V_per_m2": 2.68, "asymmetry": 0.06, "isotope": "2H", "quadrupole_coupling_size_MHz": 0.185, "highest_NQR_line_MHz": 0.142}, "H10": {"Vzz_1e21_V_per_m2": 2.69, "asymmetry": 0.06, "isotope": "2H", "quadrupole_coupling_size_MHz": 0.186, "highest_NQR_line_MHz": 0.142}, "H11": {"Vzz_1e21_V_per_m2": 2.69, "asymmetry": 0.07, "isotope": "2H", "quadrupole_coupling_size_MHz": 0.186, "highest_NQR_line_MHz": 0.143}, "H12": {"Vzz_1e21_V_per_m2": 2.8, "asymmetry": 0.03, "isotope": "2H", "quadrupole_coupling_size_MHz": 0.193, "highest_NQR_line_MHz": 0.146}, "H13": {"Vzz_1e21_V_per_m2": 1.89, "asymmetry": 0.07, "isotope": "2H", "quadrupole_coupling_size_MHz": 0.13, "highest_NQR_line_MHz": 0.1}, "O": {"Vzz_1e21_V_per_m2": 11.6, "asymmetry": 0.83, "isotope": "17O", "quadrupole_coupling_size_MHz": 7.19, "highest_NQR_line_MHz": 1.96}, "N1": {"Vzz_1e21_V_per_m2": -7.6, "asymmetry": 0.28, "isotope": "14N", "quadrupole_coupling_size_MHz": 3.75, "highest_NQR_line_MHz": 3.07}, "N2": {"Vzz_1e21_V_per_m2": -3.08, "asymmetry": 0.88, "isotope": "14N", "quadrupole_coupling_size_MHz": 1.52, "highest_NQR_line_MHz": 1.48}, "Cl1": {"Vzz_1e21_V_per_m2": 34.4, "asymmetry": 0.16, "Vzz_axis": "towards a neighbouring C", "isotope": "35Cl", "quadrupole_coupling_size_MHz": 68.1, "highest_NQR_line_MHz": 34.2}, "Cl2": {"Vzz_1e21_V_per_m2": 34.4, "asymmetry": 0.09, "Vzz_axis": "towards a neighbouring C", "isotope": "35Cl", "quadrupole_coupling_size_MHz": 67.9, "highest_NQR_line_MHz": 34.0}, "Cl3": {"Vzz_1e21_V_per_m2": 36.4, "asymmetry": 0.07, "Vzz_axis": "towards a neighbouring C", "isotope": "35Cl", "quadrupole_coupling_size_MHz": 71.9, "highest_NQR_line_MHz": 36.0}}}, "ground_state": {"method": "r²SCAN+rVV10", "program": "dft", "energy_above_hull_meV_per_atom": 263, "magnetic_order": "none"}, "notes_on_the_results": {"notes": ["By Löwdin's projections, Cl1's p orbital along the axis of Vzz holds 1.28 electrons, and the two across it 1.93 each on average; Cl2's p orbital along the axis of Vzz holds 1.29 electrons, and the two across it 1.94 each on average; Cl3's p orbital along the axis of Vzz holds 1.26 electrons, and the two across it 1.94 each on average. These counts move charge from anions to cations, so they compare only between sites with like neighbours, and to about 0.03 electron. In our tests such counts followed large changes of a gradient, but not always those of about 10%.", "Where the asymmetry is near 1, Vzz's sign and axis say little.", "The remaining notes are on the crystal's structure and ground state.", "Its volume ends 6% smaller than in the measured structure from which it began. The calculation leaves out thermal and zero-point expansion."]}, "run_times": {"this_property": ["r²SCAN+rVV10 single point with electric field gradients (56 atoms, 80 k-points): 20 s on 16 vCPUs (Intel Xeon).", "r²SCAN+rVV10 single point (56 atoms, 80 k-points): 30 s on 16 vCPUs (AMD EPYC).", "Together these used 13 vCPU-minutes."]}}